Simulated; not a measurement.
{"formula": "MnNi6Sb", "space_group": "P-6m2", "property": "relaxed structure and formation energy", "method": {"name": "r²SCAN", "program": "dft", "known_error": "On magnetic metals in our tests, it missed measured formation enthalpies by 0.08 eV per atom and volumes by 2% on average. Its competing phases and elements may have used any of our builds. Put on one zero, their energies agreed within 0.13 meV per atom in nine of ten, but about one magnetic run in fifty ended in another state."}, "notes": ["A learned potential took the relaxation's first steps, and DFT finished it. No distortion of lower symmetry was looked for, except any that an order of spins or orbitals brings, so the crystal may be unstable against one.", "The values with spin–orbit coupling rest on a further run, with no atom moved and the spins started along c. All the others leave it out.", "The hull is built from a list of measured and predicted phases of these elements, in the same method. Most of those were relaxed by a learned potential and then loosely by DFT, which in a few left the potential's cell as it was.", "In our tests the cohesive energies of 22 transition metals missed by 0.4 eV per atom on average, and a compound carries its elements' errors in proportion.", "The states at the Fermi level are averaged over about 0.1 eV.", "A label such as Ni1 counts that element's sites, in the structure's order.", "Our list of phases has no other structure of this formula, so none was compared.", "r²SCAN can give a metal moments that are too large, or that the real one lacks, and can choose the wrong order."], "structure": {"cell": {"a": 5.155, "c": 4.158}, "sites": [["Mn", "1a", 0, 0, 0], ["Ni", "3j", 0.5074, 0.4926, 0], ["Ni", "3k", 0.8291, 0.1709, 0.5], ["Sb", "1d", "1/3", "2/3", 0.5]], "relaxed_in": "r²SCAN", "before_relaxation": {"source": "a calculated one from the Alexandria database", "space_group": "P-6m2", "cell": {"a": 5.183, "c": 4.195}, "sites": [["Mn", "1a", 0, 0, 0], ["Ni", "3j", 0.5067, 0.4933, 0], ["Ni", "3k", 0.8316, 0.1684, 0.5], ["Sb", "1d", "1/3", "2/3", 0.5]]}}, "values": {"formation_energy_eV_per_atom": -0.108, "energy_above_hull_meV_per_atom": 58, "cohesive_energy_eV_per_atom": 4.32, "band_gap_eV": 0.0, "states_at_fermi_level_per_eV_per_atom": 0.84, "unenhanced_sommerfeld_coefficient_mJ_per_K2_per_mol_of_atoms": 1.99, "density_g_per_cm3": 9.18, "volume_Å3_per_atom": 11.96, "magnetic_order": "ferromagnetic", "kind_of_order_is_decided_in_this_method": true, "net_moment_μB_per_formula_unit": 6.55, "formation_energy_with_spin_orbit_eV_per_atom": -0.105, "band_gap_with_spin_orbit_eV": 0.0, "states_at_fermi_level_with_spin_orbit_per_eV_per_atom": 0.85, "dimensions_of_bonding": 3, "is_polar": false, "nearest_neighbours_Å": {"Ni–Ni": 2.46, "Mn–Ni": 2.58, "Ni–Sb": 2.58}, "neighbours": {"Mn": "12 Ni at 2.58 Å [anticuboctahedron]", "Ni1": "8 Ni (2 at 2.46, 4 at 2.53 and 2 at 2.69 Å), 2 Mn at 2.58 Å and 2 Sb at 2.60 Å [anticuboctahedron]", "Ni2": "8 Ni (2 at 2.51, 4 at 2.53 and 2 at 2.64 Å), 2 Sb at 2.58 Å and 2 Mn at 2.58 Å [anticuboctahedron]", "Sb": "12 Ni (6 at 2.58 and 6 at 2.60 Å) [anticuboctahedron]"}, "shortest_distances_of_other_pairs_Å": {"Mn–Sb": 3.63}, "lowest_mixture_of_other_formulas": [{"formula": "MnNi3", "space_group": "Pm-3m", "share_of_atoms": 0.5, "formation_energy_eV_per_atom": -0.203, "structure_is_from": "the Materials Project"}, {"formula": "NiSb", "space_group": "P6_3/mmc", "share_of_atoms": 0.25, "formation_energy_eV_per_atom": -0.255, "structure_is_from": "the Materials Project"}, {"formula": "Ni", "share_of_atoms": 0.25}], "energy_above_that_mixture_meV_per_atom": 58}, "notes_on_the_results": {"notes": ["The formation energy is relative to antiferromagnetic δ-Mn (lower in r²SCAN than its usual form), ferromagnetic fcc Ni and rhombohedral Sb."]}, "run_times": {"relaxation_and_ground_state": ["The learned potential PET-OMat, first guess at the structure, which DFT may not use (8 atoms): 9 s on 4 vCPUs (AMD EPYC).", "r²SCAN single point, 8 runs (spin-polarised): from 18 s (8 atoms, 150 k-points) to 58 s (8 atoms, 1,200 k-points) on 4 vCPUs (Intel Xeon), summing to 3.8 min.", "r²SCAN single point, 4 runs (spin-polarised): from 15 s (16 atoms, 240 k-points, light settings) to 2.5 min (32 atoms, 108 k-points, light settings) on 16 vCPUs (Intel Xeon), summing to 4.5 min.", "r²SCAN relaxation, 2 runs (spin-polarised, 4 steps): 13 s (8 atoms, 441 k-points) and 25 s (16 atoms, 210 k-points) on 16 vCPUs (Intel Xeon).", "r²SCAN single point with band energies (8 atoms, 1,200 k-points, bands at 209 k-points, spin-polarised): 19 s on 16 vCPUs (Intel Xeon).", "r²SCAN single point with density of states (8 atoms, 252 k-points, 2,016-point k-mesh for the density of states, spin-polarised): 34 s on 4 vCPUs (Intel Xeon).", "r²SCAN+SOC single point with density of states (8 atoms, 252 k-points, 2,016-point k-mesh for the density of states): 33 s on 16 vCPUs (Intel Xeon).", "Together these used 1.9 vCPU-hours."]}}